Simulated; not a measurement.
{"formula": "La2TiCo16", "space_group": "R3m", "property": "magnetocrystalline anisotropy and orbital moments", "method": {"name": "r²SCAN with spin–orbit coupling, in the projected form, by second variation, summed by tetrahedra, without the spins' canting", "program": "dft", "known_error": "On 20 ferromagnetic metals in our tests, given their measured structures and orders, it had the measured easy direction for 16 and the anisotropy constant within a factor of two for 10, but another order can reverse its sign. r²SCAN has no unique form for spins that can tilt. On 60 random magnets with small cells, in the DFT code but with smearing, older PAW data and coarser k-meshes, the spin–orbit part in its multicollinear form, which we trust less, differed from the projected form's by a median of 21%, and had the other sign for 6."}, "notes": ["The anisotropy field is 2K/M, the magnetic hardness is √(K/μ₀M²), and the bound on the energy product is for a coercivity as large as that field.", "The anisotropy is for 0 K, and includes the dipolar energy. We haven't tested the orbital moments against measurements.", "An element's sites are numbered as they come in the structure.", "The remaining notes are on the crystal's structure and ground state.", "r²SCAN puts the magnetic metals Cr, Fe and Co too low in energy beside many of their compounds, so one that has been made can seem unstable, most of all where that element is among its competing phases.", "r²SCAN can give a metal moments that are too large, or that the real one lacks, and can choose the wrong order."], "structure": {"cell": {"a": 8.454, "c": 12.324}, "sites": [["La", "3a", 0, 0, 0], ["La", "3a", 0, 0, 0.3001], ["Ti", "3a", 0, 0, 0.5598], ["Co", "3a", 0, 0, 0.7544], ["Co", "9b", 0.1613, 0.8387, 0.8261], ["Co", "9b", 0.1692, 0.8308, 0.4873], ["Co", "9b", 0.1695, 0.8305, 0.1414], ["Co", "18c", 0.0005, 0.2858, 0.6547]], "relaxed_in": "r²SCAN", "starting_structure": "a calculated one from the Materials Project"}, "values": {"anisotropy_constant_MJ_per_m3": 0.56, "anisotropy_energy_meV_per_magnetic_atom": 0.055, "easy_axis": "c", "direction_is_clear_of_the_k_point_error": true, "anisotropy_field_T": 1.2, "magnetic_hardness_parameter": 0.73, "bound_on_the_energy_product_kJ_per_m3": 263, "spin_magnetisation_T": 1.15, "orbital_moments_μB": {"spins along c": {"La1": -0.025, "La2": -0.024, "Ti": -0.019, "Co1": 0.05, "Co2": 0.091, "Co3": 0.074, "Co4": 0.101, "Co5": 0.099}, "spins along a": {"La1": -0.024, "La2": -0.023, "Ti": -0.026, "Co1": 0.086, "Co2": 0.091, "Co3": 0.081, "Co4": 0.102, "Co5": 0.088}}}, "ground_state": {"method": "r²SCAN", "program": "dft", "energy_above_hull_meV_per_atom": 29, "magnetic_order": "ferrimagnetic"}, "notes_on_the_results": {"notes": ["Spin–orbit coupling is added to the collinear state by second variation. In r²SCAN the spin moments within atomic spheres are La1 −0.28, La2 −0.27, Ti −0.60, Co1 1.78, Co2 1.89, Co3 1.81, Co4 1.78, Co5 1.88 μB. The magnetic atoms are taken to be those of Co1, Co2, Co3, Co4 and Co5.", "The easy axis is c. Spins at right angles to it, along a, cost 0.055 meV per magnetic atom more, so K = 0.56 MJ/m³, to within about 0.09 from the k-points and how they are summed.", "In meV per magnetic atom, the energy along a less that along c is made of +0.0301 from spin–orbit coupling in second variation with smearing, +0.0178 from removing the smearing and +0.0075 from the dipolar fields between the atoms (without a sample's shape). Half the change in each element's spin–orbit energy is La +0.0176, Ti +0.0003, Co +0.0128. That splits what two elements cause together equally between them, and would add up to the first part if second order were exact. The shares leave out what removing the smearing adds, so they are at best a rough guide to which element causes the anisotropy.", "Orbital moments are means over a site's atoms, projected on orthogonalised (Löwdin) atomic orbitals, in second variation, and positive where parallel to the atom's spin.", "The dipolar part is summed over the spin density of the run without spin–orbit coupling. It leaves out each atom's field on itself, taking an atom to be all the points that lie nearest to it. With touching spheres as the atoms, it would be +0.008 meV per magnetic atom, in place of +0.007.", "In its projected form, r²SCAN sees the spin density only along the direction that is being tested, so a tilt of the spins away from that direction has no exchange field. Symmetry lets the spins cant when they lie along some of these directions. The projected form leaves out the energy of that canting, which can exceed the whole anisotropy, and reverse its sign.", "The finest k-mesh has 4,725 points. The directions' energies are summed on it by tetrahedra, which have no smearing but converge more slowly with the k-mesh. The density, the spin and orbital moments and the elements' shares have a Gaussian smearing of 0.1 eV. The PAW data and the cutoff, of 561 eV, are the defaults of the DFT code."]}, "run_times": {"this_property": ["r²SCAN single point (19 atoms, 175 k-points, spin-polarised): 2.5 min on 8 vCPUs (Intel Xeon).", "NumPy and SciPy, dipolar sum over the spin density: 8 s on 8 vCPUs (Intel Xeon).", "r²SCAN single point with force-theorem magnetic anisotropy, continued from the converged state, 2 runs (19 atoms, 175 k-points, spin-polarised): 15 min (1,400-point k-mesh for the non-self-consistent bands) and 30 min (4,725-point k-mesh for the non-self-consistent bands) on 8 vCPUs (Intel Xeon).", "Together these used 6.5 vCPU-hours."]}}